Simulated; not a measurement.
{"formula": "Y4InSi3", "space_group": "Pmm2", "property": "electric field gradients and quadrupole couplings", "method": {"name": "r²SCAN", "program": "dft", "known_error": "In our tests on 74 crystals, 83 quadrupole couplings of various elements lay typically 10% from the measured ones, and within 25% four times in five, though small ones can be far off."}, "notes": ["The gradients are for atoms at rest. Vzz is the tensor's principal value of largest size. A coupling is the size of eQVzz/h, for the isotope's tabulated quadrupole moment Q (Stone, IAEA, INDC(NDS)-0833, 2021). A site's number counts its element's sites in the structure's order.", "Spin–orbit coupling is left out, which can move the gradients at and beside In. In our tests it moved some heavy elements' by next to nothing, and Bi's in Bi₂Se₃ by over half."], "caution": "Some of these results are doubtful; see the notes after them.", "structure": {"cell": {"a": 3.96, "b": 4.357, "c": 10.834}, "sites": [["Y", "1a", 0, 0, 0], ["Y", "1b", 0, 0.5, 0.4843], ["Y", "1c", 0.5, 0, 0.2687], ["Y", "1d", 0.5, 0.5, 0.7794], ["In", "1a", 0, 0, 0.7077], ["Si", "1b", 0, 0.5, 0.2075], ["Si", "1c", 0.5, 0, 0.5413], ["Si", "1d", 0.5, 0.5, 0.059]], "relaxed_in": "r²SCAN", "starting_structure": "a guess, made by putting other elements into a structure that a learned potential had relaxed, and scaling its cell"}, "values": {"sites": {"Y1": {"Vzz_1e21_V_per_m2": 0.86, "asymmetry": 0.2}, "Y2": {"Vzz_1e21_V_per_m2": -1.24, "asymmetry": 0.46}, "Y3": {"Vzz_1e21_V_per_m2": 1.08, "asymmetry": 0.9}, "Y4": {"Vzz_1e21_V_per_m2": -4.5, "asymmetry": 0.25}, "In": {"Vzz_1e21_V_per_m2": -8.86, "asymmetry": 0.87, "Vzz_axis": "along b", "isotope": "115In", "quadrupole_coupling_size_MHz": 165, "highest_NQR_line_MHz": 25.8}, "Si1": {"Vzz_1e21_V_per_m2": -2.75, "asymmetry": 0.88}, "Si2": {"Vzz_1e21_V_per_m2": -1.8, "asymmetry": 0.53}, "Si3": {"Vzz_1e21_V_per_m2": -2.88, "asymmetry": 0.74}}}, "ground_state": {"method": "r²SCAN", "program": "dft", "energy_above_hull_meV_per_atom": 44, "magnetic_order": "none"}, "notes_on_the_results": {"notes": ["By Löwdin's projections, In's p orbital along the axis of Vzz holds 0.96 electrons, and the two across it 0.78 each on average. These counts move charge from anions to cations, so they compare only between sites with like neighbours, and to about 0.03 electron. In our tests an imbalance of under 0.2 electron followed the gradient poorly.", "At Y1, Y2, Y3, Y4, Si1, Si2 and Si3, a coarser mesh of k-points may change the gradient by up to a quarter, or by 0.04 × 10²¹ V/m² where it is small.", "Where the asymmetry is near 1, Vzz's sign and axis say little."]}, "run_times": {"this_property": ["r²SCAN single point with electric field gradients, 2 runs (8 atoms): 15 s (1,040 k-points) and 38 s (2,100 k-points) on 16 vCPUs (Intel Xeon).", "r²SCAN single point (8 atoms, 486 k-points): 19 s on 4 vCPUs (AMD EPYC).", "Together these used 15 vCPU-minutes."]}}